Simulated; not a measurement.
{"film": "amorphous InGaZnO₄ of low density (5.53 g/cm³)", "defect": "one H in an oxygen vacancy", "method": "Plane-wave PAW DFT in VASP 6.6.1, with the potentials In_d, Ga_d_GW, Zn, O and H, at 450 eV, in a periodic amorphous cell of about 72 metal atoms, made self-consistent at the one k-point (¼, ¼, ¼). Each run begins with a rough one in PBEsol, which in a charged cell gives a BRMIX warning, as it starts from neutral atoms. Every run is a single point at a structure that r²SCAN relaxed in our DFT code, in a cell that a learned potential had quenched. A defect's structure is a minimum from a search about one site. It needn't be the lowest there, nor its charge the stable one. The cell has one defect for about 100 O, and a uniform background cancels any charge. Its O are matched to the perfect film's by the least movement, which also names any vacant site, and a distance from the defect is from the nearest of that site and its H. r²SCAN and LAK are meta-GGAs, and HSE06 is a screened hybrid. A shift is a core electron's binding energy, as XPS sees it, less its element's mean in the perfect cell. An initial-state shift has no hole, and is that of the depth of r²SCAN's 1s level, for the metals too. A shift with the hole comes from the cost in total energy of taking an electron from one atom's O 1s, In 3d, Ga 2p or Zn 2p shell and out of the cell, while the valence electrons relax, without spin, and the atoms and the other core electrons are held. That cost less the 1s level's depth is set against its mean over eight O, or two atoms of that metal, drawn at random from the perfect cell, and the difference is added to the initial-state shift. A defect's cell is aligned with the perfect one on the levels of the half of the atoms that lie furthest from the defect. The atoms described are any hydroxyl's O, the nearest metal to any H on metal and, where electrons are trapped, the nearby metal or pair of metals whose spheres gain most s electrons in r²SCAN. Beside an H, those must also match the metals that hold the electrons in our DFT code. If that leaves no O or no metal, the most changed one is added, which is that within 4 Å whose 1s level the defect moves most, up or down. In, Ga and Zn count as bonded to O within 2.65, 2.35 and 2.5 Å, and to H within 2.45, 2.2 and 2.25, and H to O within 1.3.", "film's_making": "The film is modelled by 8 cubic, periodic and stoichiometric cells of 168 atoms, with no surface and no hydrogen of their own. A learned potential cooled each from a melt, at 10 K/ps from 1,900 to 700 K, in a swollen box that it then released, which left it less dense, with wider voids. r²SCAN relaxed the cells to zero pressure, though a cube keeps a shear stress of about 1 GPa, and aged them: it put a vacancy (neutral, and +2) or a proton at each O, or a hydride beside each metal atom, relaxed, undid that and relaxed again, and kept any form that was over 0.04 eV lower with no O–O or metal–metal bond. A wider search can still find lower ones. A sputtered or ALD film isn't made so, and its structure may differ.", "known_errors": "An initial-state shift can have the wrong sign beside a defect: in our first 450 or so defects, r²SCAN's hole added 0.4 to 1.0 eV at a hydroxyl, and took 0.3 to 1.0 eV from a metal with trapped electrons, 0.2 ± 0.1 from a hydride's metal and 0.1 ± 0.2 from an O beside a vacancy. Beside a charged defect that was alone, with no free carriers, the shifts would be roughly 0.2 eV higher for each positive charge and lower for each negative one, which can be 100% of them, and that isn't added. The few drawn atoms leave the zero of the shifts with a hole unsure by about 0.04 eV, or 8% of a shift of 0.5 eV. In five defects' cells, a cutoff of 600 eV or four k-points moved r²SCAN's shifts by at most 0.01 eV, or 2% of their mean size. Between gases, such shifts were within about 5% of those of PySCF with all electrons, though each metal had only two or three gases. No larger cell was tried, and no second code has repeated a film.", "lab_check": "Against hydroxyls' measured O 1s shifts in eight crystalline hydroxides and oxyhydroxides, r²SCAN's were 14% (0.16 eV) off on average, mostly too small, which passes our bar of 25%. LAK's and HSE06's were 12% off. In amorphous InGaZnO₄, ZnGa₂O₄ and ZnAl₂O₄, seven separations of O 1s from a metal's line, less the same in that metal's own oxide, were 92% (0.23 eV) off in r²SCAN, which misses that bar, though the sources themselves scatter by 0.1 to 0.3 eV. The shifts of metal–metal bonds in GaSe and InSe had the right sign and were 33% too small, but are too few for a test. No shift at a vacancy or a hydride was checked.", "series": "XPS shifts: single H atoms in oxygen vacancies in amorphous InGaZnO₄ of low density (5.53 g/cm³)", "cell": {"name": "cell 6, site 106", "atoms_with_no_defect": "In24 Ga24 Zn24 O96", "side_Å": 13.27, "film's_density_g/cm³": 5.53}, "charge": "+1", "hydrogen_is": "H on metal", "metals_about_the_vacant_site_in_the_perfect_film": "In2Ga", "atoms_within_4_Å_of_the_defect_or_described_below,_by_their_numbers_in_this_cell,_xyz_in_Å": "the vacant site: -0.42 -0.61 0.85; H 167: 0.00 0.00 0.00; In 2: 1.13 0.79 1.18; In 9: -0.07 -1.64 -1.06; O 149: -0.14 -2.78 0.65; Ga 29: -0.55 -3.02 2.42; O 121: -1.24 -0.77 -2.54; O 143: 2.62 -0.75 1.20; O 145: -0.39 2.05 2.36; O 134: 1.39 2.70 0.44; O 127: -1.48 2.12 -1.91; O 98: 2.03 -2.14 -1.34; O 152: -2.44 -2.68 -0.98; O 129: -2.40 -2.96 2.43; O 77: -0.14 -2.15 3.98; O 161: 1.91 0.76 3.21; Zn 70: -2.36 2.31 2.40; Ga 37: -3.06 2.06 -1.07; Zn 48: -3.16 -1.27 -2.07", "atoms": [{"line": "O 1s of atom 152", "is": "the most changed O within 4 Å", "neighbours_(and_how_many_O_each_metal_has)": "Zn at 1.93 Å (4 O), In at 2.05 Å (4 O), In at 2.21 Å (5 O), In at 2.59 Å (5 O)", "from_the_defect_Å": 3.42, "in_the_perfect_film": "Zn at 1.91 Å (4 O), In at 2.05 Å (4 O), In at 2.25 Å (6 O), In at 2.52 Å (6 O)", "moved_from_there_Å": 0.14, "initial-state_shift_in_r²SCAN_eV": -0.07, "of_which_the_change_from_the_perfect_film_eV": 0.19, "shift_with_the_hole_eV": {"r²SCAN": -0.36, "LAK": -0.36, "HSE06": -0.36}}, {"line": "In 3d of atom 2", "is": "the nearest metal to an H on metal", "neighbours": "O at 2.07, 2.14, 2.17 and 2.30 Å; H at 1.82 Å; nearest metal Ga at 2.96 Å", "from_the_defect_Å": 1.82, "in_the_perfect_film": "O at 2.06, 2.07, 2.15, 2.16 and 2.29 Å; nearest metal Ga at 2.95 Å", "moved_from_there_Å": 0.17, "initial-state_shift_in_r²SCAN_eV": 0.73, "of_which_the_change_from_the_perfect_film_eV": 0.39, "shift_with_the_hole_eV": {"r²SCAN": 0.57, "LAK": 0.56, "HSE06": 0.6}}], "other_atoms_within_4_Å": {"columns": "the atom (and its neighbours), its distance from the defect in Å, its initial-state shift in r²SCAN, and the change in that from the perfect film, in eV", "rows": ["In 9 (5 O and 1 H, was 6 O) 1.95 0.14 0.19", "O 149 (InGaZn, was In2GaZn) 2.19 -0.06 -0.03", "Ga 29 (4 O) 2.88 0.10 -0.11", "O 121 (In2Zn2) 2.93 -0.11 0.06", "O 143 (In2Ga) 2.97 0.03 0.07", "O 145 (InGaZn2) 3.06 0.40 0.08", "O 134 (In2Ga) 3.07 -0.06 -0.15", "O 127 (InGaZn) 3.22 -0.17 0.01", "O 98 (In2Ga) 3.24 -0.28 0.00", "O 129 (InGaZn) 3.45 0.39 0.08", "O 77 (InGa2) 3.50 0.07 -0.06", "O 161 (InGaZn2) 3.59 0.36 0.09", "Zn 70 (4 O) 3.84 -0.33 -0.01", "Ga 37 (4 O) 3.84 0.26 -0.01", "Zn 48 (4 O) 3.99 0.12 0.04"]}, "initial-state_shifts_in_r²SCAN_of_the_cell's_95_O": {"mean_change_from_the_perfect_film_of_the_11_within_4_Å_eV": 0.03, "greatest_eV": {"here": 0.81, "at_the_same_sites_in_the_perfect_film": 0.86}, "number_over_+0.8_eV": {"here": 1, "at_the_same_sites_in_the_perfect_film": 1}}, "rough_addition_to_the_shifts_beside_the_defect_if_it_were_alone,_with_no_background_or_free_carriers,_as_a_point_charge_in_the_film's_calculated_static_permittivity_eV": 0.23, "mean_seconds_for_one_hole_on_16_vCPUs,_with_the_last_two_starting_from_r²SCAN's_orbitals": {"the start in PBEsol": 304, "r²SCAN": 496, "LAK": 638, "HSE06": 3014}, "run_times": ["r²SCAN ground state, with core levels and field gradients, in VASP, 2 runs (168 atoms): 691 to 847 s each on 16 vCPUs (AMD EPYC, Intel Xeon).", "single points with a core hole in r²SCAN, then LAK, then HSE06, in VASP, 2 runs (168 atoms): 3,901 to 5,011 s each on 16 vCPUs (AMD EPYC, Intel Xeon).", "LAK ground state, with core levels and field gradients, in VASP (168 atoms): 825 s on 16 vCPUs (Intel Xeon).", "HSE06 ground state, with core levels and field gradients, in VASP (168 atoms): 4,970 s on 16 vCPUs (Intel Xeon)."]}